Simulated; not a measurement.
{"formula": "K2ZrGe2O6", "space_group": "C2/m", "property": "orbital make-up of the electronic states", "method": {"name": "r²SCAN, with Löwdin's projections of the states", "program": "our DFT code", "known_error": "In our tests on 61 crystals, our DFT code and VASP agreed within 0.05 eV on a centre and 1 point on a share nine times in ten, but another choice of orbitals often changes a share by 10 to 60% of itself, and typically moves a centre by 0.1 eV, or by 0.3 for an early metal's d and 0.7 for a metal's p."}, "notes": ["Our DFT code projects the states on free atoms' orbitals, made orthogonal by Löwdin's method, and our own script averages over energy, so counts and shares are approximate.", "A shell's centre is the mean energy of the middle 80% of its filled states, over all its element's atoms, and its marks are the means around their 10% and 90% points. Its count includes its share of the bonds, so a formally empty shell has one too.", "What a shell has below the lowest energy that is counted, as in the 2s bands of N, O and F, is left out, so its count can be short.", "Energies are from the valence-band top, and states are counted down to −12 eV, or −17 for K 3p and Ge 4s. A shell may have gaps between its marks, so its centre is a mean and needn't be a level. Weight in a distant band can pull a mark far out, and the centre too.", "The shares of the highest filled and the lowest empty state are means over any states that are degenerate with them. Those within 0.3 eV can differ, since a flatter band nearby can outweigh that state.", "The rest of the states lies in shells that aren't named, such as most elements' outer s, or in no orbital, as between the atoms. Most metals' empty p shells aren't projected on, so their neighbours' counts and shares take in part of that weight.", "The remaining notes are on the crystal's structure and ground state.", "The gap in r²SCAN is typically 20 to 30% too narrow, by our tests."], "values": {"filled_shells": {"K 3p": {"electrons_per_atom": 6.0, "centre_eV": -12.44, "lower_mark_eV": -12.6, "upper_mark_eV": -12.4}, "Zr 4d": {"electrons_per_atom": 1.8, "centre_eV": -3.69, "lower_mark_eV": -6.1, "upper_mark_eV": -2.0}, "Ge 4s": {"electrons_per_atom": 0.7, "centre_eV": -7.28, "lower_mark_eV": -8.5, "upper_mark_eV": -1.7}, "Ge 4p": {"electrons_per_atom": 1.3, "centre_eV": -4.03, "lower_mark_eV": -6.4, "upper_mark_eV": -1.2}, "O 2p": {"electrons_per_atom": 5.0, "centre_eV": -2.69, "lower_mark_eV": -5.4, "upper_mark_eV": -1.2}}, "shares_within_0.3_eV_of_the_valence_band_top_percent": {"O 2p": 70, "Ge 4p": 15, "Ge 4s": 9, "Zr 4d": 2, "the rest": 5}, "shares_within_0.3_eV_of_the_conduction_band_bottom_percent": {"Zr 4d": 50, "Ge 4s": 24, "O 2p": 8, "Ge 4p": 6, "the rest": 12}, "shares_of_the_highest_filled_state_percent": {"O 2p": 70, "Ge 4p": 17, "Ge 4s": 9, "the rest": 4}, "shares_of_the_lowest_empty_state_percent": {"Zr 4d": 49, "Ge 4s": 28, "O 2p": 6, "Ge 4p": 4, "the rest": 12}}, "structure": {"cell": {"a": 9.901, "b": 5.806, "c": 6.822, "beta": 121.72}, "sites": [["K", "4i", 0.209, 0, 0.6863], ["Zr", "2a", 0, 0, 0], ["Ge", "4i", 0.4519, 0, 0.2972], ["O", "4i", 0.2436, 0, 0.1324], ["O", "8j", 0.0283, 0.2521, 0.2401]], "relaxed_in": "r²SCAN", "starting_structure": "a calculated one from the Alexandria database"}, "ground_state": {"method": "r²SCAN", "program": "our DFT code", "energy_above_hull_meV_per_atom": 15, "magnetic_order": "none"}, "notes_on_the_results": {"notes": ["The highest energy at which K 3p holds most of the states is −12.33 eV, and the next band begins 3.65 eV above that."]}, "run_times": {"this_property": ["Our DFT code, r²SCAN single point with density of states (11 atoms, 6×6×6 k-mesh, 13×13×13 k-mesh for the density of states): 42 s on 16 vCPUs (Intel Xeon)."]}}